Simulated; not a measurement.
{"series": "A molecule breaks one of a surface atom's bonds (the proton's relay: none; the surface: Ge(110), with one H on each top Ge atom; the site: 1; the bond: to *Ge (a back bond); the atom's end groups: F₂; the atom's bonds to the solid: 2; the earlier steps: 1 × HF)", "what_changes": "the etchant", "about": "These values are gathered from the members' own records, and the series may have further members that aren't given here. A pair of members is compared in the methods that have both. The methods disagree on it if two put it in opposite orders, each by more than any stated margin, and it's otherwise too close to tell if one is within that margin. Signs are counted likewise. A percentage is null where the mean size is within the margin. Agreement between methods doesn't show that they're right.", "quantities": [{"quantity": "the barrier from the lowest earlier minimum on the surface to the saddle, in eV", "methods_and_checks": [{"for": ["F₂"], "about": "Plane-wave PAW DFT on slabs in VASP 6.6.1, with no zero-point terms. A learned potential proposed the structures, r²SCAN+rVV10 converged them, and any other method is a single point on those. Where 17 saddles from the same search were set against experiments, mostly for small molecules on silicon and metals, r²SCAN+rVV10's energy from the gas was off by 0.38 eV on average (70% of their mean size), and too low in 16. Against seven measured activation energies of eliminations from silanes, halodisilanes and germanes in the gas, r²SCAN+rVV10 with zero-point terms was off by 0.18 eV on average (8%), and missed our mark on the changes between like reactions (0.28 eV off, or about 100% of their mean size). On those molecules ωB97M-V (7%) and CCSD(T) (5%) met our marks. The highest step of one atom's removal didn't predict the measured activation energies of eight whole etches of Si and SiO₂, and missed our mark. Three of those, all by halogens or their atoms, had a stage for which no path to a stable product was found, and the other five were off by 0.8 eV on average (about 80%). These checks, and any counts of repeated searches, are from calculations in our DFT code, another code. The quickest 26 of 28 steps that were searched afresh in both codes had the same sort of outcome, though in one a search found only a part of the path. Their r²SCAN+rVV10 barriers and other energies differed by a mean 0.018 eV (under 2%), and by at most 0.05 eV but for two reaction energies (0.13 and 0.28 eV), whose searches probably found different products. The other 2 weren't compared. RPBE has no dispersion term, so can put a state that dispersion binds, as it does a large adsorbed molecule, far too high. The methods' agreement is therefore also counted without it."}, {"for": ["HCl", "HF", "H₂O"], "about": "Plane-wave PAW DFT on slabs in VASP 6.6.1, with no zero-point terms. A learned potential proposed the structures, r²SCAN+rVV10 converged them, and any other method is a single point on those. Where 17 saddles from the same search were set against experiments, mostly for small molecules on silicon and metals, r²SCAN+rVV10's energy from the gas was off by 0.38 eV on average (70% of their mean size), and too low in 16. Against seven measured activation energies of eliminations from silanes, halodisilanes and germanes in the gas, r²SCAN+rVV10 with zero-point terms was off by 0.18 eV on average (8%), and missed our mark on the changes between like reactions (0.28 eV off, or about 100% of their mean size). On those molecules ωB97M-V (7%) and CCSD(T) (5%) met our marks. The highest step of one atom's removal didn't predict the measured activation energies of eight whole etches of Si and SiO₂, and missed our mark. Three of those, all by halogens or their atoms, had a stage for which no path to a stable product was found, and the other five were off by 0.8 eV on average (about 80%). These checks, and any counts of repeated searches, are from calculations in our DFT code, another code. The quickest 26 of 28 steps that were searched afresh in both codes had the same sort of outcome, though in one a search found only a part of the path. Their r²SCAN+rVV10 barriers and other energies differed by a mean 0.018 eV (under 2%), and by at most 0.05 eV but for two reaction energies (0.13 and 0.28 eV), whose searches probably found different products. The other 2 weren't compared. RPBE has no dispersion term, so can put a state that dispersion binds, as it does a large adsorbed molecule, far too high. The methods' agreement is therefore also counted without it. A value “on a cluster” is a hybrid's on the slab, corrected to the named method on a cluster that is cut from it, and so isn't independent of that hybrid's."}], "members": [{"member": "F₂", "note": "No path was found. A search for the etchant's first reaction there has a record of its own. Earlier steps pressed their atoms into a tight place, and the value includes the relief of any strain there. In the surface after the step F88 lies 2.8 Å under Ge49, where it may not get directly from the gas."}, {"member": "HCl", "note": "Earlier steps pressed their atoms into a tight place, and the value includes the relief of any strain there.", "r²SCAN+rVV10": 1.81, "HSE06-D3(BJ)": 1.85, "rev-vdW-DF2": 1.59, "RPBE": 1.77, "ωB97M-V on a cluster": 2.11}, {"member": "HF", "note": "Its own record lists a doubt. Earlier steps pressed their atoms into a tight place, and the value includes the relief of any strain there.", "r²SCAN+rVV10": 1.52, "HSE06-D3(BJ)": 1.66, "rev-vdW-DF2": 1.42, "RPBE": 1.45, "ωB97M-V on a cluster": 1.81}, {"member": "H₂O", "note": "Only a part of the step has a saddle. Earlier steps pressed their atoms into a tight place, and the value includes the relief of any strain there."}], "agreement": {"margin": 0.03, "all methods but RPBE and ωB97M-V on a cluster": {"on_each_member's_sign": {"agree": 2, "disagree": 0}, "on_each_pair's_order": {"agree": 1, "disagree": 0}}, "all methods": {"on_each_member's_sign": {"agree": 2, "disagree": 0}, "on_each_pair's_order": {"agree": 1, "disagree": 0}}, "HSE06-D3(BJ) against r²SCAN+rVV10": {"on_each_member's_sign": {"agree": 2, "disagree": 0}, "on_each_pair's_order": {"agree": 1, "disagree": 0}, "mean_difference": 0.09, "mean_absolute_difference_as_percent_of_the_mean_size": 5.4, "mean_absolute_difference_in_changes_between_members_as_percent_of_their_mean_size": 34.5}, "rev-vdW-DF2 against r²SCAN+rVV10": {"on_each_member's_sign": {"agree": 2, "disagree": 0}, "on_each_pair's_order": {"agree": 1, "disagree": 0}, "mean_difference": -0.16, "mean_absolute_difference_as_percent_of_the_mean_size": 9.6, "mean_absolute_difference_in_changes_between_members_as_percent_of_their_mean_size": 41.4}, "RPBE against r²SCAN+rVV10": {"on_each_member's_sign": {"agree": 2, "disagree": 0}, "on_each_pair's_order": {"agree": 1, "disagree": 0}, "mean_difference": -0.055, "mean_absolute_difference_as_percent_of_the_mean_size": 3.3, "mean_absolute_difference_in_changes_between_members_as_percent_of_their_mean_size": 10.3}, "ωB97M-V on a cluster against r²SCAN+rVV10": {"on_each_member's_sign": {"agree": 2, "disagree": 0}, "on_each_pair's_order": {"agree": 1, "disagree": 0}, "mean_difference": 0.295, "mean_absolute_difference_as_percent_of_the_mean_size": 17.7, "mean_absolute_difference_in_changes_between_members_as_percent_of_their_mean_size": 3.4}}}, {"quantity": "the largest rise on the whole way from the reactants to the products, any desorption included, in eV", "methods_and_checks": [{"for": ["F₂"], "about": "Plane-wave PAW DFT on slabs in VASP 6.6.1, with no zero-point terms. A learned potential proposed the structures, r²SCAN+rVV10 converged them, and any other method is a single point on those. Where 17 saddles from the same search were set against experiments, mostly for small molecules on silicon and metals, r²SCAN+rVV10's energy from the gas was off by 0.38 eV on average (70% of their mean size), and too low in 16. Against seven measured activation energies of eliminations from silanes, halodisilanes and germanes in the gas, r²SCAN+rVV10 with zero-point terms was off by 0.18 eV on average (8%), and missed our mark on the changes between like reactions (0.28 eV off, or about 100% of their mean size). On those molecules ωB97M-V (7%) and CCSD(T) (5%) met our marks. The highest step of one atom's removal didn't predict the measured activation energies of eight whole etches of Si and SiO₂, and missed our mark. Three of those, all by halogens or their atoms, had a stage for which no path to a stable product was found, and the other five were off by 0.8 eV on average (about 80%). These checks, and any counts of repeated searches, are from calculations in our DFT code, another code. The quickest 26 of 28 steps that were searched afresh in both codes had the same sort of outcome, though in one a search found only a part of the path. Their r²SCAN+rVV10 barriers and other energies differed by a mean 0.018 eV (under 2%), and by at most 0.05 eV but for two reaction energies (0.13 and 0.28 eV), whose searches probably found different products. The other 2 weren't compared. RPBE has no dispersion term, so can put a state that dispersion binds, as it does a large adsorbed molecule, far too high. The methods' agreement is therefore also counted without it."}, {"for": ["HCl", "HF", "H₂O"], "about": "Plane-wave PAW DFT on slabs in VASP 6.6.1, with no zero-point terms. A learned potential proposed the structures, r²SCAN+rVV10 converged them, and any other method is a single point on those. Where 17 saddles from the same search were set against experiments, mostly for small molecules on silicon and metals, r²SCAN+rVV10's energy from the gas was off by 0.38 eV on average (70% of their mean size), and too low in 16. Against seven measured activation energies of eliminations from silanes, halodisilanes and germanes in the gas, r²SCAN+rVV10 with zero-point terms was off by 0.18 eV on average (8%), and missed our mark on the changes between like reactions (0.28 eV off, or about 100% of their mean size). On those molecules ωB97M-V (7%) and CCSD(T) (5%) met our marks. The highest step of one atom's removal didn't predict the measured activation energies of eight whole etches of Si and SiO₂, and missed our mark. Three of those, all by halogens or their atoms, had a stage for which no path to a stable product was found, and the other five were off by 0.8 eV on average (about 80%). These checks, and any counts of repeated searches, are from calculations in our DFT code, another code. The quickest 26 of 28 steps that were searched afresh in both codes had the same sort of outcome, though in one a search found only a part of the path. Their r²SCAN+rVV10 barriers and other energies differed by a mean 0.018 eV (under 2%), and by at most 0.05 eV but for two reaction energies (0.13 and 0.28 eV), whose searches probably found different products. The other 2 weren't compared. RPBE has no dispersion term, so can put a state that dispersion binds, as it does a large adsorbed molecule, far too high. The methods' agreement is therefore also counted without it. A value “on a cluster” is a hybrid's on the slab, corrected to the named method on a cluster that is cut from it, and so isn't independent of that hybrid's."}], "members": [{"member": "F₂", "note": "No path was found. A search for the etchant's first reaction there has a record of its own. Earlier steps pressed their atoms into a tight place, and the value includes the relief of any strain there. In the surface after the step F88 lies 2.8 Å under Ge49, where it may not get directly from the gas."}, {"member": "HCl", "note": "Earlier steps pressed their atoms into a tight place, and the value includes the relief of any strain there.", "r²SCAN+rVV10": 1.81, "HSE06-D3(BJ)": 1.85, "rev-vdW-DF2": 1.59, "RPBE": 1.77, "ωB97M-V on a cluster": 2.11}, {"member": "HF", "note": "Its own record lists a doubt. Earlier steps pressed their atoms into a tight place, and the value includes the relief of any strain there.", "r²SCAN+rVV10": 1.52, "HSE06-D3(BJ)": 1.66, "rev-vdW-DF2": 1.42, "RPBE": 1.45, "ωB97M-V on a cluster": 1.81}, {"member": "H₂O", "note": "Only a part of the step has a saddle. Earlier steps pressed their atoms into a tight place, and the value includes the relief of any strain there."}], "agreement": {"margin": 0.03, "all methods but RPBE and ωB97M-V on a cluster": {"on_each_member's_sign": {"agree": 2, "disagree": 0}, "on_each_pair's_order": {"agree": 1, "disagree": 0}}, "all methods": {"on_each_member's_sign": {"agree": 2, "disagree": 0}, "on_each_pair's_order": {"agree": 1, "disagree": 0}}, "HSE06-D3(BJ) against r²SCAN+rVV10": {"on_each_member's_sign": {"agree": 2, "disagree": 0}, "on_each_pair's_order": {"agree": 1, "disagree": 0}, "mean_difference": 0.09, "mean_absolute_difference_as_percent_of_the_mean_size": 5.4, "mean_absolute_difference_in_changes_between_members_as_percent_of_their_mean_size": 34.5}, "rev-vdW-DF2 against r²SCAN+rVV10": {"on_each_member's_sign": {"agree": 2, "disagree": 0}, "on_each_pair's_order": {"agree": 1, "disagree": 0}, "mean_difference": -0.16, "mean_absolute_difference_as_percent_of_the_mean_size": 9.6, "mean_absolute_difference_in_changes_between_members_as_percent_of_their_mean_size": 41.4}, "RPBE against r²SCAN+rVV10": {"on_each_member's_sign": {"agree": 2, "disagree": 0}, "on_each_pair's_order": {"agree": 1, "disagree": 0}, "mean_difference": -0.055, "mean_absolute_difference_as_percent_of_the_mean_size": 3.3, "mean_absolute_difference_in_changes_between_members_as_percent_of_their_mean_size": 10.3}, "ωB97M-V on a cluster against r²SCAN+rVV10": {"on_each_member's_sign": {"agree": 2, "disagree": 0}, "on_each_pair's_order": {"agree": 1, "disagree": 0}, "mean_difference": 0.295, "mean_absolute_difference_as_percent_of_the_mean_size": 17.7, "mean_absolute_difference_in_changes_between_members_as_percent_of_their_mean_size": 3.4}}}, {"quantity": "the saddle's energy from the gas, in eV", "methods_and_checks": [{"for": ["F₂"], "about": "Plane-wave PAW DFT on slabs in VASP 6.6.1, with no zero-point terms. A learned potential proposed the structures, r²SCAN+rVV10 converged them, and any other method is a single point on those. Where 17 saddles from the same search were set against experiments, mostly for small molecules on silicon and metals, r²SCAN+rVV10's energy from the gas was off by 0.38 eV on average (70% of their mean size), and too low in 16. Against seven measured activation energies of eliminations from silanes, halodisilanes and germanes in the gas, r²SCAN+rVV10 with zero-point terms was off by 0.18 eV on average (8%), and missed our mark on the changes between like reactions (0.28 eV off, or about 100% of their mean size). On those molecules ωB97M-V (7%) and CCSD(T) (5%) met our marks. The highest step of one atom's removal didn't predict the measured activation energies of eight whole etches of Si and SiO₂, and missed our mark. Three of those, all by halogens or their atoms, had a stage for which no path to a stable product was found, and the other five were off by 0.8 eV on average (about 80%). These checks, and any counts of repeated searches, are from calculations in our DFT code, another code. The quickest 26 of 28 steps that were searched afresh in both codes had the same sort of outcome, though in one a search found only a part of the path. Their r²SCAN+rVV10 barriers and other energies differed by a mean 0.018 eV (under 2%), and by at most 0.05 eV but for two reaction energies (0.13 and 0.28 eV), whose searches probably found different products. The other 2 weren't compared. RPBE has no dispersion term, so can put a state that dispersion binds, as it does a large adsorbed molecule, far too high. The methods' agreement is therefore also counted without it."}, {"for": ["HCl", "HF", "H₂O"], "about": "Plane-wave PAW DFT on slabs in VASP 6.6.1, with no zero-point terms. A learned potential proposed the structures, r²SCAN+rVV10 converged them, and any other method is a single point on those. Where 17 saddles from the same search were set against experiments, mostly for small molecules on silicon and metals, r²SCAN+rVV10's energy from the gas was off by 0.38 eV on average (70% of their mean size), and too low in 16. Against seven measured activation energies of eliminations from silanes, halodisilanes and germanes in the gas, r²SCAN+rVV10 with zero-point terms was off by 0.18 eV on average (8%), and missed our mark on the changes between like reactions (0.28 eV off, or about 100% of their mean size). On those molecules ωB97M-V (7%) and CCSD(T) (5%) met our marks. The highest step of one atom's removal didn't predict the measured activation energies of eight whole etches of Si and SiO₂, and missed our mark. Three of those, all by halogens or their atoms, had a stage for which no path to a stable product was found, and the other five were off by 0.8 eV on average (about 80%). These checks, and any counts of repeated searches, are from calculations in our DFT code, another code. The quickest 26 of 28 steps that were searched afresh in both codes had the same sort of outcome, though in one a search found only a part of the path. Their r²SCAN+rVV10 barriers and other energies differed by a mean 0.018 eV (under 2%), and by at most 0.05 eV but for two reaction energies (0.13 and 0.28 eV), whose searches probably found different products. The other 2 weren't compared. RPBE has no dispersion term, so can put a state that dispersion binds, as it does a large adsorbed molecule, far too high. The methods' agreement is therefore also counted without it. A value “on a cluster” is a hybrid's on the slab, corrected to the named method on a cluster that is cut from it, and so isn't independent of that hybrid's."}], "members": [{"member": "F₂", "note": "No path was found. A search for the etchant's first reaction there has a record of its own. Earlier steps pressed their atoms into a tight place, and the value includes the relief of any strain there. In the surface after the step F88 lies 2.8 Å under Ge49, where it may not get directly from the gas."}, {"member": "HCl", "note": "Earlier steps pressed their atoms into a tight place, and the value includes the relief of any strain there.", "r²SCAN+rVV10": 1.52, "HSE06-D3(BJ)": 1.55, "rev-vdW-DF2": 1.34, "RPBE": 1.78, "ωB97M-V on a cluster": 1.9}, {"member": "HF", "note": "Its own record lists a doubt. Earlier steps pressed their atoms into a tight place, and the value includes the relief of any strain there.", "r²SCAN+rVV10": 1.11, "HSE06-D3(BJ)": 1.31, "rev-vdW-DF2": 1.05, "RPBE": 1.28, "ωB97M-V on a cluster": 1.48}, {"member": "H₂O", "note": "Only a part of the step has a saddle. Earlier steps pressed their atoms into a tight place, and the value includes the relief of any strain there."}], "agreement": {"margin": 0.03, "all methods but RPBE and ωB97M-V on a cluster": {"on_each_member's_sign": {"agree": 2, "disagree": 0}, "on_each_pair's_order": {"agree": 1, "disagree": 0}}, "all methods": {"on_each_member's_sign": {"agree": 2, "disagree": 0}, "on_each_pair's_order": {"agree": 1, "disagree": 0}}, "HSE06-D3(BJ) against r²SCAN+rVV10": {"on_each_member's_sign": {"agree": 2, "disagree": 0}, "on_each_pair's_order": {"agree": 1, "disagree": 0}, "mean_difference": 0.115, "mean_absolute_difference_as_percent_of_the_mean_size": 8.7, "mean_absolute_difference_in_changes_between_members_as_percent_of_their_mean_size": 41.5}, "rev-vdW-DF2 against r²SCAN+rVV10": {"on_each_member's_sign": {"agree": 2, "disagree": 0}, "on_each_pair's_order": {"agree": 1, "disagree": 0}, "mean_difference": -0.12, "mean_absolute_difference_as_percent_of_the_mean_size": 9.1, "mean_absolute_difference_in_changes_between_members_as_percent_of_their_mean_size": 29.3}, "RPBE against r²SCAN+rVV10": {"on_each_member's_sign": {"agree": 2, "disagree": 0}, "on_each_pair's_order": {"agree": 1, "disagree": 0}, "mean_difference": 0.215, "mean_absolute_difference_as_percent_of_the_mean_size": 16.3, "mean_absolute_difference_in_changes_between_members_as_percent_of_their_mean_size": 22.0}, "ωB97M-V on a cluster against r²SCAN+rVV10": {"on_each_member's_sign": {"agree": 2, "disagree": 0}, "on_each_pair's_order": {"agree": 1, "disagree": 0}, "mean_difference": 0.375, "mean_absolute_difference_as_percent_of_the_mean_size": 28.5, "mean_absolute_difference_in_changes_between_members_as_percent_of_their_mean_size": 2.4}}}, {"quantity": "the reaction energy, in eV", "methods_and_checks": [{"for": ["F₂"], "about": "Plane-wave PAW DFT on slabs in VASP 6.6.1, with no zero-point terms. A learned potential proposed the structures, r²SCAN+rVV10 converged them, and any other method is a single point on those. Where 17 saddles from the same search were set against experiments, mostly for small molecules on silicon and metals, r²SCAN+rVV10's energy from the gas was off by 0.38 eV on average (70% of their mean size), and too low in 16. Against seven measured activation energies of eliminations from silanes, halodisilanes and germanes in the gas, r²SCAN+rVV10 with zero-point terms was off by 0.18 eV on average (8%), and missed our mark on the changes between like reactions (0.28 eV off, or about 100% of their mean size). On those molecules ωB97M-V (7%) and CCSD(T) (5%) met our marks. The highest step of one atom's removal didn't predict the measured activation energies of eight whole etches of Si and SiO₂, and missed our mark. Three of those, all by halogens or their atoms, had a stage for which no path to a stable product was found, and the other five were off by 0.8 eV on average (about 80%). These checks, and any counts of repeated searches, are from calculations in our DFT code, another code. The quickest 26 of 28 steps that were searched afresh in both codes had the same sort of outcome, though in one a search found only a part of the path. Their r²SCAN+rVV10 barriers and other energies differed by a mean 0.018 eV (under 2%), and by at most 0.05 eV but for two reaction energies (0.13 and 0.28 eV), whose searches probably found different products. The other 2 weren't compared. RPBE has no dispersion term, so can put a state that dispersion binds, as it does a large adsorbed molecule, far too high. The methods' agreement is therefore also counted without it."}, {"for": ["HCl", "HF", "H₂O"], "about": "Plane-wave PAW DFT on slabs in VASP 6.6.1, with no zero-point terms. A learned potential proposed the structures, r²SCAN+rVV10 converged them, and any other method is a single point on those. Where 17 saddles from the same search were set against experiments, mostly for small molecules on silicon and metals, r²SCAN+rVV10's energy from the gas was off by 0.38 eV on average (70% of their mean size), and too low in 16. Against seven measured activation energies of eliminations from silanes, halodisilanes and germanes in the gas, r²SCAN+rVV10 with zero-point terms was off by 0.18 eV on average (8%), and missed our mark on the changes between like reactions (0.28 eV off, or about 100% of their mean size). On those molecules ωB97M-V (7%) and CCSD(T) (5%) met our marks. The highest step of one atom's removal didn't predict the measured activation energies of eight whole etches of Si and SiO₂, and missed our mark. Three of those, all by halogens or their atoms, had a stage for which no path to a stable product was found, and the other five were off by 0.8 eV on average (about 80%). These checks, and any counts of repeated searches, are from calculations in our DFT code, another code. The quickest 26 of 28 steps that were searched afresh in both codes had the same sort of outcome, though in one a search found only a part of the path. Their r²SCAN+rVV10 barriers and other energies differed by a mean 0.018 eV (under 2%), and by at most 0.05 eV but for two reaction energies (0.13 and 0.28 eV), whose searches probably found different products. The other 2 weren't compared. RPBE has no dispersion term, so can put a state that dispersion binds, as it does a large adsorbed molecule, far too high. The methods' agreement is therefore also counted without it. A value “on a cluster” is a hybrid's on the slab, corrected to the named method on a cluster that is cut from it, and so isn't independent of that hybrid's."}], "members": [{"member": "F₂", "note": "Its own record lists a doubt. A search for the etchant's first reaction there has a record of its own. Earlier steps pressed their atoms into a tight place, and the value includes the relief of any strain there. In the surface after the step F88 lies 2.8 Å under Ge49, where it may not get directly from the gas.", "r²SCAN+rVV10": -6.58, "HSE06-D3(BJ)": -6.41, "rev-vdW-DF2": -6.29, "RPBE": -6.26}, {"member": "HCl", "note": "Earlier steps pressed their atoms into a tight place, and the value includes the relief of any strain there.", "r²SCAN+rVV10": -0.66, "HSE06-D3(BJ)": -0.66, "rev-vdW-DF2": -0.63, "RPBE": -0.57, "ωB97M-V on a cluster": -0.7}, {"member": "HF", "note": "Its own record lists a doubt. Earlier steps pressed their atoms into a tight place, and the value includes the relief of any strain there.", "r²SCAN+rVV10": -0.56, "HSE06-D3(BJ)": -0.44, "rev-vdW-DF2": -0.48, "RPBE": -0.59, "ωB97M-V on a cluster": -0.57}, {"member": "H₂O", "note": "Its own record lists a doubt. Earlier steps pressed their atoms into a tight place, and the value includes the relief of any strain there.", "r²SCAN+rVV10": -0.26, "HSE06-D3(BJ)": -0.19, "rev-vdW-DF2": -0.2, "RPBE": -0.21, "ωB97M-V on a cluster": -0.29}], "agreement": {"margin": 0.03, "all methods but RPBE and ωB97M-V on a cluster": {"on_each_member's_sign": {"agree": 4, "disagree": 0}, "on_each_pair's_order": {"agree": 6, "disagree": 0}}, "all methods": {"on_each_member's_sign": {"agree": 4, "disagree": 0}, "on_each_pair's_order": {"agree": 5, "disagree": 0, "too_close_to_tell": 1}}, "HSE06-D3(BJ) against r²SCAN+rVV10": {"on_each_member's_sign": {"agree": 4, "disagree": 0}, "on_each_pair's_order": {"agree": 6, "disagree": 0}, "mean_difference": 0.09, "mean_absolute_difference_as_percent_of_the_mean_size": 4.5, "mean_absolute_difference_in_changes_between_members_as_percent_of_their_mean_size": 2.9}, "rev-vdW-DF2 against r²SCAN+rVV10": {"on_each_member's_sign": {"agree": 4, "disagree": 0}, "on_each_pair's_order": {"agree": 6, "disagree": 0}, "mean_difference": 0.115, "mean_absolute_difference_as_percent_of_the_mean_size": 5.7, "mean_absolute_difference_in_changes_between_members_as_percent_of_their_mean_size": 4.2}, "RPBE against r²SCAN+rVV10": {"on_each_member's_sign": {"agree": 4, "disagree": 0}, "on_each_pair's_order": {"agree": 5, "disagree": 0, "too_close_to_tell": 1}, "mean_difference": 0.108, "mean_absolute_difference_as_percent_of_the_mean_size": 6.1, "mean_absolute_difference_in_changes_between_members_as_percent_of_their_mean_size": 5.7}, "ωB97M-V on a cluster against r²SCAN+rVV10": {"on_each_member's_sign": {"agree": 3, "disagree": 0}, "on_each_pair's_order": {"agree": 3, "disagree": 0}, "mean_difference": -0.0267, "mean_absolute_difference_as_percent_of_the_mean_size": 5.4, "mean_absolute_difference_in_changes_between_members_as_percent_of_their_mean_size": 7.5}}}, {"quantity": "the adsorption energy, in eV", "methods_and_checks": ["Plane-wave PAW DFT on slabs in VASP 6.6.1, with no zero-point terms. A learned potential proposed the structures, r²SCAN+rVV10 converged them, and any other method is a single point on those. Where 17 saddles from the same search were set against experiments, mostly for small molecules on silicon and metals, r²SCAN+rVV10's energy from the gas was off by 0.38 eV on average (70% of their mean size), and too low in 16. Against seven measured activation energies of eliminations from silanes, halodisilanes and germanes in the gas, r²SCAN+rVV10 with zero-point terms was off by 0.18 eV on average (8%), and missed our mark on the changes between like reactions (0.28 eV off, or about 100% of their mean size). On those molecules ωB97M-V (7%) and CCSD(T) (5%) met our marks. The highest step of one atom's removal didn't predict the measured activation energies of eight whole etches of Si and SiO₂, and missed our mark. Three of those, all by halogens or their atoms, had a stage for which no path to a stable product was found, and the other five were off by 0.8 eV on average (about 80%). These checks, and any counts of repeated searches, are from calculations in our DFT code, another code. The quickest 26 of 28 steps that were searched afresh in both codes had the same sort of outcome, though in one a search found only a part of the path. Their r²SCAN+rVV10 barriers and other energies differed by a mean 0.018 eV (under 2%), and by at most 0.05 eV but for two reaction energies (0.13 and 0.28 eV), whose searches probably found different products. The other 2 weren't compared. RPBE has no dispersion term, so can put a state that dispersion binds, as it does a large adsorbed molecule, far too high. The methods' agreement is therefore also counted without it. A value “on a cluster” is a hybrid's on the slab, corrected to the named method on a cluster that is cut from it, and so isn't independent of that hybrid's."], "members": [{"member": "HCl", "note": "Earlier steps pressed their atoms into a tight place, and the value includes the relief of any strain there.", "r²SCAN+rVV10": -0.29, "HSE06-D3(BJ)": -0.3, "rev-vdW-DF2": -0.25, "RPBE": 0.01, "ωB97M-V on a cluster": -0.21}, {"member": "HF", "note": "Its own record lists a doubt. Earlier steps pressed their atoms into a tight place, and the value includes the relief of any strain there.", "r²SCAN+rVV10": -0.41, "HSE06-D3(BJ)": -0.36, "rev-vdW-DF2": -0.37, "RPBE": -0.18, "ωB97M-V on a cluster": -0.34}, {"member": "H₂O", "note": "Its own record lists a doubt. Earlier steps pressed their atoms into a tight place, and the value includes the relief of any strain there.", "r²SCAN+rVV10": -0.29, "HSE06-D3(BJ)": -0.25, "rev-vdW-DF2": -0.21, "RPBE": 0.06, "ωB97M-V on a cluster": -0.19}], "agreement": {"margin": 0.03, "all methods but RPBE and ωB97M-V on a cluster": {"on_each_member's_sign": {"agree": 3, "disagree": 0}, "on_each_pair's_order": {"agree": 2, "disagree": 0, "too_close_to_tell": 1}}, "all methods": {"on_each_member's_sign": {"agree": 1, "disagree": 1, "too_close_to_tell": 1}, "on_each_pair's_order": {"agree": 2, "disagree": 0, "too_close_to_tell": 1}}, "HSE06-D3(BJ) against r²SCAN+rVV10": {"on_each_member's_sign": {"agree": 3, "disagree": 0}, "on_each_pair's_order": {"agree": 2, "disagree": 0, "too_close_to_tell": 1}, "mean_difference": 0.0267, "mean_absolute_difference_as_percent_of_the_mean_size": 10.1, "mean_absolute_difference_in_changes_between_members_as_percent_of_their_mean_size": 50.0}, "rev-vdW-DF2 against r²SCAN+rVV10": {"on_each_member's_sign": {"agree": 3, "disagree": 0}, "on_each_pair's_order": {"agree": 2, "disagree": 0, "too_close_to_tell": 1}, "mean_difference": 0.0533, "mean_absolute_difference_as_percent_of_the_mean_size": 16.2, "mean_absolute_difference_in_changes_between_members_as_percent_of_their_mean_size": 33.3}, "RPBE against r²SCAN+rVV10": {"on_each_member's_sign": {"agree": 1, "disagree": 1, "too_close_to_tell": 1}, "on_each_pair's_order": {"agree": 2, "disagree": 0, "too_close_to_tell": 1}, "mean_difference": 0.293, "mean_absolute_difference_as_percent_of_the_mean_size": 88.9, "mean_absolute_difference_in_changes_between_members_as_percent_of_their_mean_size": 100.0}, "ωB97M-V on a cluster against r²SCAN+rVV10": {"on_each_member's_sign": {"agree": 3, "disagree": 0}, "on_each_pair's_order": {"agree": 2, "disagree": 0, "too_close_to_tell": 1}, "mean_difference": 0.0833, "mean_absolute_difference_as_percent_of_the_mean_size": 25.3, "mean_absolute_difference_in_changes_between_members_as_percent_of_their_mean_size": 25.0}}}]}